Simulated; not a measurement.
{"formula": "MgNi2RuC", "space_group": "P4/mmm", "property": "orbital make-up of the electronic states", "method": {"name": "r²SCAN, with Löwdin's projections of the states", "program": "our DFT code", "known_error": "In our tests on 61 crystals, our DFT code and VASP agreed within 0.05 eV on a centre and 1 point on a share nine times in ten, but another choice of orbitals often changes a share by 10 to 60% of itself, and typically moves a centre by 0.1 eV, or by 0.3 for an early metal's d and 0.7 for a metal's p."}, "notes": ["Our DFT code projects the states on free atoms' orbitals, made orthogonal by Löwdin's method, and our own script averages over energy, so counts and shares are approximate.", "A shell's centre is the mean energy of the middle 80% of its filled states, over all its element's atoms, and its marks are the means around their 10% and 90% points. Its count includes its share of the bonds, so a formally empty shell has one too.", "Energies are from the Fermi level, and states are counted down to −12 eV, or −17 for C 2p. A shell may have gaps between its marks, so its centre is a mean and needn't be a level. Weight in a distant band can pull a mark far out, and the centre too.", "Densities of states are of both spins, and are converged to about 5%, except beside narrow peaks and in dips. Those at the Fermi level are averaged over about 0.1 eV, so beside a steep edge they take in its tail.", "The rest of the states lies in shells that aren't named, such as most elements' outer s, or in no orbital, as between the atoms. Most metals' empty p shells aren't projected on, so their neighbours' counts and shares take in part of that weight."], "structure": {"cell": {"a": 3.807, "c": 3.976}, "sites": [["Mg", "1a", 0, 0, 0], ["Ni", "2e", 0, 0.5, 0.5], ["Ru", "1c", 0.5, 0.5, 0], ["C", "1d", 0.5, 0.5, 0.5]], "relaxed_in": "r²SCAN", "starting_structure": "a calculated one from the Alexandria database"}, "values": {"filled_shells": {"Ni 3d": {"electrons_per_atom": 8.8, "centre_eV": -1.99, "lower_mark_eV": -4.1, "upper_mark_eV": -0.7}, "Ru 4d": {"electrons_per_atom": 7.4, "centre_eV": -2.58, "lower_mark_eV": -5.8, "upper_mark_eV": -0.7}, "C 2p": {"electrons_per_atom": 3.4, "centre_eV": -5.77, "lower_mark_eV": -7.3, "upper_mark_eV": -2.9}}, "states_at_the_fermi_level_per_eV_per_atom": 0.12, "mean_states_per_eV_per_atom_in_ranges_from_the_fermi_level": {"−1.5 to 0 eV": 1.21, "−0.3 to 0 eV": 0.4, "0 to 0.3 eV": 0.27, "0 to 1.5 eV": 0.4}, "shares_at_the_fermi_level_percent": {"Ni 3d": 60, "Ru 4d": 22, "C 2p": 9, "the rest": 9}, "states_at_the_fermi_level_per_eV_per_atom_of_its_element": {"Ni 3d": 0.19, "Ru 4d": 0.13, "C 2p": 0.053}}, "ground_state": {"method": "r²SCAN", "program": "our DFT code", "energy_above_hull_meV_per_atom": 11, "magnetic_order": "none"}, "notes_on_the_results": {"notes": ["Within 1.5 eV of the Fermi level the density of states, per eV and atom and averaged over about 0.1 eV, is highest (1.89) at −1.00 eV. It stays above half of that from −2.38 to −0.28 eV, which reaches beyond those 1.5 eV. Within 1.5 eV of the Fermi level it is lowest (0.12) at −0.05 eV."]}, "run_times": {"this_property": ["Our DFT code, r²SCAN single point with density of states (5 atoms, 9×9×9 k-mesh, 17×17×17 k-mesh for the density of states): 23 s on 4 vCPUs (AMD EPYC)."]}}